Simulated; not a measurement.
{"formula": "AlH3", "space_group": "R-3c", "property": "the cohesive energy, and the share of it that comes from correlation", "method": {"name": "AFQMC on cohesion, starting from the crystal as relaxed in r²SCAN", "program": "Our DFT code; VASP 6.6.1", "as_run": ["Our DFT code calculated the energy by auxiliary-field quantum Monte Carlo (AFQMC) for the structure that r²SCAN relaxed, in a supercell of 32 atoms at one k-point, with a basis made from PBEsol's orbitals. VASP carried it to the infinite crystal by the random-phase approximation (RPA) on Hartree–Fock orbitals."], "by_quantity": ["cohesive energy: AFQMC"], "in_general": "Auxiliary-field quantum Monte Carlo (AFQMC), without a constraint, in a supercell of up to 168 electrons, carried to the infinite crystal by Hartree–Fock and the random-phase approximation (RPA). It leaves out vibrations and spin–orbit coupling. Our DFT code does the random walk, with harder atomic datasets than a ground state's, at their own cutoff. VASP gives Hartree–Fock and the RPA. Our own scripts choose the supercells, extrapolate in the basis and the k-mesh, and add the parts.", "caveats": ["The error is judged from tests against measurements, the walk's noise and the supercell's shape."]}, "notes": ["Our DFT code calculated the energy by auxiliary-field quantum Monte Carlo (AFQMC) for the structure that r²SCAN relaxed, in a supercell of 32 atoms at one k-point, with a basis made from PBEsol's orbitals. VASP carried it to the infinite crystal by the random-phase approximation (RPA) on Hartree–Fock orbitals.", "The error is judged from tests against measurements, the walk's noise and the supercell's shape. Much of it cancels between two forms of one formula, whose corrections have differed by about 0.02 eV per atom in our runs. The walk had 156 orbitals, and was carried to a complete basis by walking with more for each electron in a cell of 8 atoms."], "caution": "Some of these results are doubtful; see the notes after them.", "structure": {"cell": {"a": 4.434, "c": 11.761}, "sites": [["Al", "6b", 0, 0, 0], ["H", "18e", 0.3728, 0, 0.25]], "relaxed_in": "r²SCAN", "starting_structure": "a calculated one from the Materials Project"}, "values": {"cohesive_energy_by_AFQMC_in_eV_per_atom": 2.74, "correction_by_AFQMC_to_the_cohesive_energy_in_eV_per_atom": 0.02, "share_of_the_cohesive_energy_that_comes_from_correlation_in_%": 28}, "notes_on_the_results": {"notes": ["Cohesive energy by AFQMC: 2.74 ± 0.06 eV per atom, from free atoms that are calculated in the same way, without zero-point motion.", "r²SCAN itself gives 2.72 eV per atom, so the correction by AFQMC is 0.02 ± 0.06.", "That correction is no more than its error, so it doesn't settle whether the two methods disagree.", "On the same structure, Hartree–Fock gives 1.97 eV per atom, and with the RPA's correlation on its orbitals it gives 2.56. The walk adds 0.18 to that, since the RPA overstates the free atoms' correlation more than the crystal's. So correlation gives 28 ± 1% of the cohesive energy."], "on_the_method": {"uncertainty_of_the_calculation": {"cohesive energy": "0.06 eV per atom"}}}, "run_times": {"this_calculation": ["Our DFT code, PBEsol ground state (8 atoms, 4×4×4 k-mesh): 1 s on 4 vCPUs (AMD EPYC).", "Our DFT code, free-projection AFQMC energy with its PBEsol orbitals, 4 runs (1 k-point): from 21 s (8 atoms, 12 correlated electrons, 39 orbitals, statistical error of 0.2 meV per atom) to 13 min (32 atoms, 48 correlated electrons, 156 orbitals, statistical error of 0.1 meV per atom) on 16 vCPUs, summing to 16 min."]}}